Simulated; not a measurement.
{"formula": "YHf2Zn6", "space_group": "P6/mmm", "property": "Bader charges", "method": {"name": "r²SCAN, with Bader's analysis of the density", "program": "our DFT code", "known_error": "In our tests on over 100 crystals, our DFT code's and VASP's mean charges of an element differed by 0.01 e in the median, and by about 0.3 e at most, in perchlorates, where our DFT code's match a calculation with all the electrons."}, "notes": ["A Bader charge is not an oxidation state: in a salt it's usually smaller, and in an alloy it also counts how the atoms share the space.", "Our own script averages the atoms' charges, and gives any maximum of the density on a bond between two like atoms of a non-metal or metalloid to those atoms.", "Electrons between the atoms, as in an electride, count as an atom's unless the density has a maximum there.", "The values leave out spin–orbit coupling."], "values": {"mean_charges_e": {"Y": 1.56, "Hf": 1.36, "Zn": -0.71}, "mean_basin_volumes_Å3": {"Y": 15.3, "Hf": 16.3, "Zn": 18.2}}, "structure": {"cell": {"a": 7.491, "c": 3.229}, "sites": [["Y", "1a", 0, 0, 0], ["Hf", "2c", "1/3", "2/3", 0], ["Zn", "6k", 0.3388, 0, 0.5]], "relaxed_in": "r²SCAN", "starting_structure": "a calculated one from the Alexandria database"}, "ground_state": {"method": "r²SCAN", "program": "our DFT code", "energy_above_hull_meV_per_atom": 40, "magnetic_order": "none"}, "run_times": {"this_property": ["Our DFT code, r²SCAN single point with Bader charges (9 atoms, 735 k-points): 28 s on 4 vCPUs (AMD EPYC)."]}}